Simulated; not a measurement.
{"formula": "Rb2YAcO4", "space_group": "P2/m", "property": "refractive index and optical absorption", "method": {"name": "r²SCAN by independent particles, moved to HSE06's gap, without excitons, local fields, phonons or spin–orbit coupling", "program": "dft", "known_error": "In our tests on 54 crystals with direct gaps over 1.2 eV, it missed the refractive index measured below the gap by 3% on average, while Abbe numbers were about a quarter too high, and absorption near the edge was often only half the measured."}, "notes": ["Coordinates of k are in the reciprocal axes of the conventional cell.", "The remaining notes are on the crystal's structure and ground state.", "The gap in r²SCAN is typically 20 to 30% too narrow, by our tests.", "With spin–orbit coupling a gap in r²SCAN is usually too narrow, so it needn't be nearer the real one than the gap without."], "caution": "Some of these results are doubtful; see the notes after them.", "structure": {"cell": {"a": 6.392, "b": 3.671, "c": 6.885, "beta": 108}, "sites": [["Rb", "1a", 0, 0, 0], ["Rb", "1e", 0.5, 0.5, 0], ["Y", "1f", 0, 0.5, 0.5], ["Ac", "1g", 0.5, 0, 0.5], ["O", "2m", 0.21, 0, 0.6791], ["O", "2n", 0.249, 0.5, 0.3174]], "relaxed_in": "r²SCAN", "starting_structure": "a calculated one from the Alexandria database"}, "values": {"refractive_index_at_long_wavelengths": 1.83, "electronic_permittivity": 3.36, "refractive_index_at_589_nm": 1.86, "refractive_index_at_589_nm_by_polarisation": {"perpendicular to the ab plane": 1.82, "along b": 1.88, "along a": 1.89}, "birefringence_at_long_wavelengths": 0.064, "birefringence_at_589_nm": 0.07, "abbe_number": 38, "onset_of_direct_absorption_at_1_per_μm_eV": 4.74, "onset_above_band_gap_eV": 0.59, "onset_of_direct_absorption_at_10_per_μm_eV": 5.47, "direct_absorption_at_589_nm_per_μm": 0, "efficiency_of_an_ideal_solar_cell_0.5_μm_thick_by_direct_absorption_percent": 0.0}, "ground_state": {"method": "r²SCAN", "program": "dft", "energy_above_hull_meV_per_atom": 40, "magnetic_order": "none"}, "notes_on_the_results": {"notes": ["Every transition is moved up by 0.97 eV, which makes the least direct gap 4.25 eV, as in HSE06. The band gap in HSE06 is 4.15 eV, and without phonons nothing is absorbed between the two.", "The transition across r²SCAN's least direct gap, at the zone-boundary point k = (0.5, 0.5, −0.5), is weak: its Kane energy 2|p|²/m is 0.15 eV, as a mean over polarisations. No transition at that point up to 3.0 eV higher has a mean Kane energy of 1 eV.", "Direct absorption that is under 1 per μm, but can still matter in a thick piece, begins at the least direct gap of 4.25 eV.", "Some polarisation reaches 1 per μm at 4.55 eV, and at 4.81 eV all of them do, a spread of 0.25 eV. The first polarisation lies at 4° from a and the last along b, 90° apart.", "Up to 11 eV, the mean ε₂, smoothed by 0.1 eV, has a peak of 4.0 at 10.1 eV.", "Spin–orbit coupling, which is left out, narrows the least direct gap by 0.21 eV, and may move the onsets by as much.", "The onsets share the error of HSE06's gap. In our tests on crystals other than halides to which it gave 4 to 6 eV, HSE06 missed 14 measured band gaps by 0.4 eV on average, nearly always too narrow, and 28 edges of absorption by as much, either way."]}, "run_times": {"this_property": ["HSE06 single point with band energies (8 atoms, 45 k-points, bands at 6 k-points): 13 s on 16 vCPUs (Intel Xeon).", "r²SCAN single point with independent-particle optics, 2 runs (8 atoms, 120 k-points): 7 s (1 k-point for the optics, 32 empty bands) and 84 s (48 empty bands, k·p interpolation between the k-points) on 4 vCPUs (AMD EPYC).", "Together these used 9.5 vCPU-minutes."]}}